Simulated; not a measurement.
{"formula": "SiC", "space_group": "P6_3mc", "property": "a dopant's or impurity's charge states, levels and formation energy", "of": {"defect": "interstitial N"}, "series": ["Guests between the atoms in SiC (P6_3mc)", "N between the atoms in different crystals"], "results": {"r²SCAN": {"method": {"name": "r²SCAN supercell at one k-point, searched from several starting structures in PBEsol, with more supplied afterwards, corrected for its size, and set against HSE06's band edges, with the energies of the states that are stable or nearly so from a larger supercell of 184 atoms", "program": "VASP 6.6.1 for the supercells and the alignment of the band edges, and our DFT code for the host's permittivities, gap in HSE06 and competing phases, with our own scripts for the search, the relaxations and the size correction", "known_error": "As it's run here, against 10 measured levels of interstitials (all in Si or Ge), this method was 0.08 eV off on average, or 7% of the gap (18% at worst), where guessing mid-gap is 27% off. Any that it didn't find in the gap (2) count as at its edge. That passed our mark. The tests of the method as it's run here weren't blind: the calculation, and our rules for which values count, were refined after results on those cases had been seen, though nothing was fitted to them. Formation energies were checked only for 8 interstitial 3d metals in Si, and were 0.43 eV (16%) from measured ones on average, and mostly too low.", "formation_energies": "They are VASP's, all raised by 0.12 eV, which is our DFT code's difference from it on single points at a charge of 0, each with its own elements. That is because VASP's PAW files here are lighter."}, "values": {"host_band_gap_in_HSE06_eV": 3.14, "stable_charges": [3, 2, 1, 0, -1], "further_charges_may_be_stable": true, "transition_levels": [{"charges": "+3/+2", "above_valence_band_eV": 0.61, "below_conduction_band_eV": 2.53}, {"charges": "+2/+1", "above_valence_band_eV": 0.72, "below_conduction_band_eV": 2.42}, {"charges": "+1/0", "above_valence_band_eV": 1.0, "below_conduction_band_eV": 2.14}, {"charges": "0/-1", "above_valence_band_eV": 2.24, "below_conduction_band_eV": 0.9}], "formation_energy_with_fermi_level_at_valence_band_top_eV": {"+3": 3.42, "+2": 4.02, "+1": 4.74, "0": 5.74, "-1": 7.98}, "formation_energy_with_fermi_level_in_mid_gap_eV": 5.74, "growth_for_these_energies": {"favours_the_defect": "most", "chemical_potentials_from_elements_at_0_K_eV": {"N": -1.79}, "in_equilibrium_with": ["elemental C", "solid Si₃N₄ from the Materials Project"]}, "unpaired_electrons": {"+3": 0, "+2": 1, "+1": null, "0": 1, "-1": 0}, "capture_of_a_carrier": {"charge_before": 1, "captures": "electron", "zero_phonon_line_eV": 2.14, "relaxation_energy_eV": 0.44, "mean_phonon_energy_meV": 114, "huang_rhys_factor": 3.9, "classical_barrier_to_nonradiative_capture_eV": 1.63, "emission_peak_if_radiative_eV": 1.7, "emission_width_at_300_K_eV": 0.54}}, "bader_charges": {"method": "Bader's partition of r²SCAN's density in our DFT code, on VASP's structures and spins, in units of e. They are usually much smaller than formal charges.", "by_the_cell's_charge": {"+3": {"guest": -2.37, "nearest_neighbours": [{"element": "Si", "count": 4, "mean_charge": 2.95, "in_the_perfect_crystal": 2.89}]}, "+2": {"guest": -2.39, "nearest_neighbours": [{"element": "Si", "count": 4, "mean_charge": 2.94, "in_the_perfect_crystal": 2.89}]}, "+1": {"guest": -1.97, "nearest_neighbours": [{"element": "C", "count": 1, "mean_charge": -0.68, "in_the_perfect_crystal": -2.89}]}, "0": {"guest": -2.03, "nearest_neighbours": [{"element": "C", "count": 1, "mean_charge": -1.12, "in_the_perfect_crystal": -2.89}]}, "−1": {"guest": -1.93, "nearest_neighbours": [{"element": "Si", "count": 1, "mean_charge": 2.97, "in_the_perfect_crystal": 2.89}, {"element": "C", "count": 1, "mean_charge": -1.82, "in_the_perfect_crystal": -2.89}]}}}, "second_code": {"method": "Our DFT code repeated the stable states in r²SCAN as single points on VASP's structures and spins, with its own PAW files and its own energies of the elements. It then searched each for a lower electronic state, with the spin free and the atoms held. The structures, the band edges, any change in a larger supercell and any hydrogen-like estimate are taken from the first calculation, so those aren't checked.", "levels_above_valence_band": {"(+3/+2)": {"VASP_eV": 0.61, "dft_eV": 0.65, "difference_as_percent_of_the_gap": 1.3}, "(+2/+1)": {"VASP_eV": 0.72, "dft_eV": 0.72, "difference_as_percent_of_the_gap": 0.1}, "(+1/0)": {"VASP_eV": 1.0, "dft_eV": 1.02, "difference_as_percent_of_the_gap": 0.7}, "(0/−1)": {"VASP_eV": 2.24, "dft_eV": 2.21, "difference_as_percent_of_the_gap": -1.0}}, "formation_energy_from_the_elements_in_mid_gap": {"VASP_eV": 3.83, "dft_eV": 3.95, "difference_as_percent": 3.1}, "search_by_charge": {"+3": "It found no state more than 0.05 eV lower.", "+2": "It found no state more than 0.05 eV lower.", "+1": "It found no state more than 0.05 eV lower.", "0": "It found no state more than 0.05 eV lower.", "−1": "It found no state more than 0.05 eV lower."}}, "g0w0": {"method": "Our DFT code ran G₀W₀ from r²SCAN, without spin–orbit coupling, on the host's own cell, with a k-mesh of 6×6×2, and on the defect's closed shells, with the supercell's 96 sites and one k-point. A closed shell's quasiparticle gives the level with the atoms held, and our own code corrects that for the cell's size, taking its charge as a point. VASP's energy of the relaxation that follows is added where an electron leaves, and subtracted where one arrives. A level that takes several electrons at once is the mean of its steps. These levels weren't converged in the cell's size or checked against measurements, and a d or f level can depend strongly on the functional from which G₀W₀ starts.", "host's_gap_eV": 3.47, "levels": {"(+3/+2)": {"r²SCAN's_level_as_percent_of_HSE06's_gap": 19, "G₀W₀'s_level_above_its_valence_band_eV": 0.6, "as_percent_of_its_gap": 17, "steps": [{"from_charge": 3, "to_charge": 2, "G₀W₀'s_level_with_the_atoms_held_eV": 1.16, "r²SCAN's_relaxation_energy_eV": 0.54, "change_in_a_larger_supercell_eV": -0.01}]}, "(+2/+1)": {"r²SCAN's_level_as_percent_of_HSE06's_gap": 23, "G₀W₀'s_level_above_its_valence_band_eV": 0.6, "as_percent_of_its_gap": 17, "steps": [{"from_charge": 1, "to_charge": 2, "G₀W₀'s_level_with_the_atoms_held_eV": -0.18, "r²SCAN's_relaxation_energy_eV": 0.78}]}, "(+1/0)": {"r²SCAN's_level_as_percent_of_HSE06's_gap": 32, "G₀W₀'s_level_above_its_valence_band_eV": 1.12, "as_percent_of_its_gap": 32, "steps": [{"from_charge": 1, "to_charge": 0, "G₀W₀'s_level_with_the_atoms_held_eV": 1.56, "r²SCAN's_relaxation_energy_eV": 0.44}]}, "(0/−1)": {"r²SCAN's_level_as_percent_of_HSE06's_gap": 71, "G₀W₀'s_level_above_its_valence_band_eV": 2.25, "as_percent_of_its_gap": 65, "steps": [{"from_charge": -1, "to_charge": 0, "G₀W₀'s_level_with_the_atoms_held_eV": 0.91, "r²SCAN's_relaxation_energy_eV": 1.33, "change_in_a_larger_supercell_eV": 0.01}]}}}}, "HSE06": {"method": {"name": "HSE06 supercell at one k-point, with the atoms relaxed from where r²SCAN left them after a search in PBEsol, and from the structures that were supplied afterwards, and corrected for its size, with r²SCAN's changes of energy in a larger supercell of 184 atoms", "program": "Our DFT code, after the semilocal runs in VASP 6.6.1, with our own scripts for the search, the relaxations and the size correction", "known_error": "As it's run here, against 9 measured levels of interstitials (all in Si or Ge), this method was 0.13 eV off on average, or 12% of the gap (28% at worst), where guessing mid-gap is 26% off. Any that it didn't find in the gap (2) count as at its edge. That missed our pass mark, since it lacked over a fifth of the levels. It gave no value for 1 more. The tests of the method as it's run here weren't blind: the calculation, and our rules for which values count, were refined after results on those cases had been seen, though nothing was fitted to them."}, "values": {"host_band_gap_eV": 3.14, "stable_charges": [3, 2, 1, 0, -1], "further_charges_may_be_stable": true, "transition_levels": [{"charges": "+3/+2", "above_valence_band_eV": 0.53, "below_conduction_band_eV": 2.61}, {"charges": "+2/+1", "above_valence_band_eV": 0.53, "below_conduction_band_eV": 2.61}, {"charges": "+1/0", "above_valence_band_eV": 0.93, "below_conduction_band_eV": 2.21}, {"charges": "0/-1", "above_valence_band_eV": 2.05, "below_conduction_band_eV": 1.09}], "capture_of_a_carrier": {"charge_before": -1, "captures": "hole", "zero_phonon_line_eV": 2.05, "relaxation_energy_eV": 1.33, "mean_phonon_energy_meV": null, "huang_rhys_factor": null, "classical_barrier_to_nonradiative_capture_eV": null, "emission_peak_if_radiative_eV": null, "emission_width_at_300_K_eV": null}}}, "DD-RSH-CAM": {"method": {"name": "DD-RSH-CAM supercell at one k-point, with the atoms relaxed from where r²SCAN left them after a search in PBEsol, and from the structures that were supplied afterwards, and corrected for its size, with r²SCAN's changes of energy in a larger supercell of 184 atoms", "program": "Our DFT code, after the semilocal runs in VASP 6.6.1, with our own scripts for the search, the relaxations and the size correction", "known_error": "As it's run here, against 9 measured levels of interstitials (all in Si or Ge), this method was 0.23 eV off on average, or 20% of the gap (54% at worst), and mostly too high, where guessing mid-gap is 26% off. Any that it didn't find in the gap (2) count as at its edge. That missed our pass mark, since it lacked over a fifth of the levels. It gave no value for 1 more. The tests of the method as it's run here weren't blind: the calculation, and our rules for which values count, were refined after results on those cases had been seen, though nothing was fitted to them."}, "values": {"host_band_gap_eV": 3.34, "stable_charges": [3, 1, 0, -1], "further_charges_may_be_stable": true, "transition_levels": [{"charges": "+3/+1", "above_valence_band_eV": 0.67, "below_conduction_band_eV": 2.67}, {"charges": "+1/0", "above_valence_band_eV": 1.09, "below_conduction_band_eV": 2.25}, {"charges": "0/-1", "above_valence_band_eV": 2.23, "below_conduction_band_eV": 1.11}], "capture_of_a_carrier": {"charge_before": -1, "captures": "hole", "zero_phonon_line_eV": 2.23, "relaxation_energy_eV": 1.35, "mean_phonon_energy_meV": null, "huang_rhys_factor": null, "classical_barrier_to_nonradiative_capture_eV": null, "emission_peak_if_radiative_eV": 0.88, "emission_width_at_300_K_eV": null}}}}, "agreement": "The functionals r²SCAN, HSE06 and DD-RSH-CAM agree that this defect can turn positive (a donor level) or negative (an acceptor level), but not on its charges: in r²SCAN and HSE06 it is stable at a charge of +3, +2, +1, 0 and −1; in DD-RSH-CAM at +3, +1, 0 and −1. A level counts here however deep it is, and needn't dope the crystal. Further charges may be stable in each. Of the levels that can be compared, (0/−1) differs most: r²SCAN, HSE06 and DD-RSH-CAM put it 71%, 65% and 67% of the way up their gaps, and differ by 6% of the gap. These results aren't independent: they share the structures that were supplied, the hybrids otherwise start from r²SCAN's structures and spins, or from each other's, and try no other charge, and r²SCAN takes HSE06's band edges.", "formation_energy_from_the_elements_in_mid_gap": {"about": "The guest comes from its element at 0 K, and any atom that it replaces returns to its own, so no compound limits their chemical potentials. The Fermi level is in the middle of HSE06's gap, and each method has its own lowest charge there. The elements have r²SCAN's structures and magnetic orders in each method, but for weak moments and moves worth under 0.05 eV, and any change that r²SCAN found in a larger supercell is added in each. Unless it's noted otherwise, the r²SCAN and rev-vdW-DF2 values are VASP's, shifted by our DFT code's difference from it on single points in r²SCAN. The HSE06 value comes from the same code and supercells as its levels, with no dispersion forces. The rev-vdW-DF2 value comes from single points in VASP on r²SCAN's structures and spins, at each charge within 0.5 eV of the lowest in r²SCAN. HSE06's and rev-vdW-DF2's formation energies haven't been checked against measurements.", "r²SCAN": {"program": "VASP, shifted towards our DFT code", "charge": 0, "energy_eV": 3.95}, "HSE06": {"program": "our DFT code", "charge": 0, "energy_eV": 4.06, "by_charge_with_fermi_level_at_valence_band_top_eV": {"+3": 2.07, "+2": 2.6, "+1": 3.13, "0": 4.06, "−1": 6.11}}, "rev-vdW-DF2": {"program": "VASP, shifted towards our DFT code", "charge": 0, "energy_eV": 4.0}, "agreement": {"on_the_sign": "they agree", "spread_eV": 0.11, "spread_as_percent_of_the_mean_size": 3}}, "explaining_quantities": {"about": "These are for the first supercell, and the charges that came out stable, except those whose energy is only an estimate. Each functional relaxes from the last one's structure, and stops once it's predicted to gain under 8 meV more (16 in r²SCAN, after its first step), so distances may be a few hundredths of an Å off its own minimum, or still the last one's. One k-point can split bonds that should be equal, by as much as 6% for a soft centre in a narrow gap, and so a splitting of that size doesn't show a real distortion. A guest's move off its site may be false too. Orbitals are Kohn–Sham ones at the supercell's one k-point, which misses the band edges, and count from that functional's own valence-band top with no correction for the cell's charge, so they aren't transition levels. The nearest atoms needn't all be bonded.", "host_band_edges_on_r²SCAN's_structure_with_the_mean_potentials_aligned": {"r²SCAN": {"valence_band_top_eV": 0.0, "conduction_band_bottom_eV": 2.61}, "HSE06": {"valence_band_top_eV": -0.48, "conduction_band_bottom_eV": 2.66}}, "host_static_permittivity_in_r²SCAN_principal_values": [9.8, 9.8, 10.4], "r²SCAN": {"moments_and_shares": "within VASP's atomic spheres", "by_charge": {"+3": {"nearest_atoms_Å": {"Si": [1.83, 1.89, 1.93, 1.93]}, "largest_move_of_a_host_atom_Å": 2.58, "the_cell's_moment_μB": 0, "highest_filled_orbital": {"eV": -0.27, "percent_on_the_guest": 1}, "lowest_empty_orbital": {"eV": 1.24, "percent_on_the_guest": 3}}, "+2": {"no_atom_moved_in_this_functional": true, "nearest_atoms_Å": {"Si": [1.84, 1.85, 1.92, 1.93]}, "largest_move_of_a_host_atom_Å": 2.45, "the_cell's_moment_μB": 1, "moment_on_the_guest_μB": 0.0, "highest_filled_orbital": {"eV": 0.57, "percent_on_the_guest": 0}, "lowest_empty_orbital": {"eV": 1.35, "percent_on_the_guest": 1}}, "+1": {"is_settled": false, "nearest_atoms_Å": {"C": [1.33, 2.57], "Si": [1.74, 1.76]}, "largest_move_of_a_host_atom_Å": 0.62, "the_cell's_moment_μB": 0, "highest_filled_orbital": {"eV": 0.14, "percent_on_the_guest": 38}, "lowest_empty_orbital": {"eV": 1.0, "percent_on_the_guest": 12}}, "0": {"nearest_atoms_Å": {"C": [1.38, 2.54], "Si": [1.68, 1.71]}, "largest_move_of_a_host_atom_Å": 0.61, "the_cell's_moment_μB": 1, "moment_on_the_guest_μB": 0.04, "highest_filled_orbital": {"eV": 0.63, "percent_on_the_guest": 12}, "lowest_empty_orbital": {"eV": 2.46, "percent_on_the_guest": 9}}, "-1": {"nearest_atoms_Å": {"C": [1.43], "Si": [1.63, 1.93, 2.11]}, "largest_move_of_a_host_atom_Å": 0.45, "the_cell's_moment_μB": 0, "highest_filled_orbital": {"eV": 0.54, "percent_on_the_guest": 40}, "lowest_empty_orbital": {"eV": 3.08, "percent_on_the_guest": 1}}}}, "HSE06": {"moments_and_shares": "Hirshfeld's and Voronoi's, in our DFT code", "by_charge": {"+3": {"nearest_atoms_Å": {"Si": [1.82, 1.89, 1.92, 1.93]}, "largest_move_of_a_host_atom_Å": 2.58, "the_cell's_moment_μB": 0, "highest_filled_orbital": {"eV": -0.28, "percent_on_the_guest": 0}, "lowest_empty_orbital": {"eV": 1.97, "percent_on_the_guest": 2}}, "+2": {"nearest_atoms_Å": {"Si": [1.84, 1.85, 1.92, 1.93]}, "largest_move_of_a_host_atom_Å": 2.45, "the_cell's_moment_μB": 1, "moment_on_the_guest_μB": 0.01, "highest_filled_orbital": {"eV": 0.59, "percent_on_the_guest": 1}, "lowest_empty_orbital": {"eV": 2.14, "percent_on_the_guest": 1}}, "+1": {"nearest_atoms_Å": {"C": [1.32, 2.57], "Si": [1.74, 1.77]}, "largest_move_of_a_host_atom_Å": 0.62, "the_cell's_moment_μB": 0, "highest_filled_orbital": {"eV": 0.01, "percent_on_the_guest": 30}, "lowest_empty_orbital": {"eV": 1.72, "percent_on_the_guest": 11}}, "0": {"nearest_atoms_Å": {"C": [1.38, 2.54], "Si": [1.68, 1.71]}, "largest_move_of_a_host_atom_Å": 0.61, "the_cell's_moment_μB": 1, "moment_on_the_guest_μB": 0.1, "highest_filled_orbital": {"eV": 0.59, "percent_on_the_guest": 9}, "lowest_empty_orbital": {"eV": 3.02, "percent_on_the_guest": 7}}, "-1": {"nearest_atoms_Å": {"C": [1.43], "Si": [1.64, 1.93, 2.11]}, "largest_move_of_a_host_atom_Å": 0.45, "the_cell's_moment_μB": 0, "highest_filled_orbital": {"eV": 0.47, "percent_on_the_guest": 32}, "lowest_empty_orbital": {"eV": 3.6, "percent_on_the_guest": 0}}}}, "DD-RSH-CAM": {"moments_and_shares": "Hirshfeld's and Voronoi's, in our DFT code", "by_charge": {"+3": {"nearest_atoms_Å": {"Si": [1.82, 1.88, 1.92, 1.92]}, "largest_move_of_a_host_atom_Å": 2.58, "the_cell's_moment_μB": 0, "highest_filled_orbital": {"eV": -0.29, "percent_on_the_guest": 0}, "lowest_empty_orbital": {"eV": 2.28, "percent_on_the_guest": 2}}, "+1": {"nearest_atoms_Å": {"C": [1.32, 2.57], "Si": [1.74, 1.76]}, "largest_move_of_a_host_atom_Å": 0.62, "the_cell's_moment_μB": 0, "highest_filled_orbital": {"eV": -0.01, "percent_on_the_guest": 29}, "lowest_empty_orbital": {"eV": 2.03, "percent_on_the_guest": 10}}, "0": {"nearest_atoms_Å": {"C": [1.37, 2.54], "Si": [1.68, 1.71]}, "largest_move_of_a_host_atom_Å": 0.6, "the_cell's_moment_μB": 1, "moment_on_the_guest_μB": 0.1, "highest_filled_orbital": {"eV": 0.56, "percent_on_the_guest": 9}, "lowest_empty_orbital": {"eV": 3.3, "percent_on_the_guest": 6}}, "-1": {"nearest_atoms_Å": {"C": [1.43], "Si": [1.63, 1.92, 2.11]}, "largest_move_of_a_host_atom_Å": 0.45, "the_cell's_moment_μB": 0, "highest_filled_orbital": {"eV": 0.45, "percent_on_the_guest": 31}, "lowest_empty_orbital": {"eV": 3.82, "percent_on_the_guest": 0}}}}}, "structure": {"host": {"relaxed_in": "r²SCAN", "relaxed_by": "our DFT code", "cell": {"a": 3.078, "c": 10.077}, "sites": [["Si", "2a", 0, 0, 0], ["Si", "2b", "1/3", "2/3", 0.2501], ["C", "2a", 0, 0, 0.1874], ["C", "2b", "1/3", "2/3", 0.4381]], "starting_structure": "a calculated one from the Alexandria database"}, "defect_in_r²SCAN": {"supercell_vectors_Å": [[0.0, 0.0, 10.077], [9.233, 5.331, 0.0], [0.0, 10.662, 0.0]], "the_16_nearest_atoms_from_the_guest_by_charge_Å": {"+3": [["Si", 1.52, -0.94, 0.37], ["Si", 0.01, 0.0, -1.89], ["Si", 0.05, 1.79, 0.71], ["Si", -1.55, -0.92, 0.69], ["C", 1.13, -1.1, 2.18], ["C", 0.04, 1.77, -2.42], ["C", -1.5, -0.91, -2.44], ["C", 1.57, -0.91, -2.41], ["C", -1.49, 2.62, 0.1], ["C", -3.03, -0.01, 0.08], ["C", -1.48, -2.67, 0.08], ["C", 1.58, 2.63, 0.09], ["C", 3.09, -0.02, 0.09], ["C", 0.07, 1.72, 2.59], ["C", -1.55, -0.89, 2.58], ["C", 1.57, -2.73, 0.04]], "+2": [["Si", -0.03, 1.77, 0.49], ["Si", 0.01, 0.04, -1.85], ["Si", -1.56, -0.84, 0.74], ["Si", 1.57, -0.85, 0.74], ["C", -0.01, 1.36, 2.23], ["C", 0.01, -1.72, -2.4], ["C", 1.54, 0.96, -2.38], ["C", -1.52, 0.97, -2.38], ["C", -1.53, -2.59, 0.12], ["C", 1.53, -2.59, 0.12], ["C", -3.05, 0.09, 0.13], ["C", 3.06, 0.09, 0.14], ["C", 1.52, 2.72, 0.11], ["C", -1.55, 2.74, 0.1], ["C", -1.54, -0.85, 2.63], ["C", 1.58, -0.88, 2.63]], "+1, not settled": [["C", 0.07, 1.06, 0.79], ["Si", 0.04, 0.44, -1.68], ["Si", 0.09, -1.45, 1.0], ["C", 0.07, -1.33, -2.2], ["Si", -1.63, 1.65, 1.15], ["Si", 1.77, 1.59, 1.21], ["C", -1.49, -2.18, 0.4], ["C", 1.65, -2.19, 0.4], ["C", -1.47, 1.44, -2.11], ["C", 1.58, 1.42, -2.1], ["Si", -1.48, -2.15, -1.5], ["C", -2.98, 0.58, 0.44], ["Si", 1.62, -2.15, -1.5], ["C", 0.08, -1.2, 2.87], ["C", 3.12, 0.57, 0.45], ["Si", -3.0, 0.55, -1.46]], "0": [["C", 0.01, 1.13, 0.79], ["Si", 0.01, 0.47, -1.62], ["Si", 0.01, -1.38, 1.01], ["C", 0.01, -1.29, -2.19], ["Si", -1.64, 1.67, 1.21], ["Si", 1.66, 1.67, 1.2], ["C", -1.56, -2.15, 0.44], ["C", 1.59, -2.15, 0.44], ["C", -1.51, 1.48, -2.06], ["C", 1.54, 1.48, -2.06], ["Si", -1.53, -2.1, -1.46], ["Si", 1.55, -2.1, -1.46], ["C", 0.01, -1.15, 2.9], ["C", -3.04, 0.63, 0.49], ["C", 3.06, 0.63, 0.49], ["Si", -3.04, 0.6, -1.41]], "-1": [["C", -0.17, -0.96, -1.05], ["Si", -0.13, 1.62, -0.12], ["Si", -0.13, -0.42, 1.88], ["Si", 1.42, -1.52, -0.32], ["C", -0.15, 1.51, 1.76], ["Si", -1.75, -1.56, -0.34], ["C", 1.43, -1.47, 1.58], ["C", -1.72, -1.44, 1.55], ["C", 1.42, 2.24, -0.93], ["Si", -0.15, -0.58, -2.85], ["C", -1.7, 2.2, -0.92], ["C", 2.9, -0.53, -0.93], ["Si", 2.88, 1.25, -0.28], ["C", -3.22, -0.53, -0.93], ["Si", -3.19, 1.25, -0.28], ["Si", 1.42, 2.23, 2.3]]}}}, "notes": {"on all the methods": ["Charges from +3 to −3 were calculated, in a supercell of 96 atoms whose images lie 10.1 Å apart. There, at one mean-value k-point, away from Γ, VASP relaxed 115 defect structures with PBEsol, and then, with r²SCAN, the best at each charge that the defect held. A relaxation stops, often at its first step in the second functional, once it is predicted to gain under 4 meV more in the first or 8 meV in the second (16 after its first step), and that gain is counted. One that runs out of steps may have up to 50 meV left. The size correction (after Kumagai and Oba) uses a static permittivity of 9.8 to 10.4 by axis. Of the structures in PBEsol, 60 began from random places, at charges of +3, +2, +1, 0 and −1, and one of these came to no usable end. Where PBEsol left other forms near the best there, the lowest few were relaxed in r²SCAN too. Last, six in PBEsol began from the best structure of a nearby charge. That stage found no clearly lower state that is counted. Since the first supercell's size can decide between close structures, one more of them, at a charge of +2, was relaxed in r²SCAN in a larger one too. No clearly lower state came of that. After all that, two more structures were supplied, since other runs of ours suggested a lower state or a further stable charge. At +2 there was one that we had reached by relaxations, at this charge or others, from a structure that a separate search of ours by DFT had found for the same defect in another supercell. At +3 there was one that we had reached by relaxations, at this charge or others, from a structure that our searches by DFT had found for another guest in this crystal. Each was relaxed in r²SCAN in the first supercell and, if it was sound there, in the larger one, which decides. That lowered r²SCAN's own state by 1.45 eV at +3 and 0.43 eV at +2. Each form that we had reached so was also tried in PBEsol at any nearby charge where it seemed promising, and only the best were supplied.", "But for what was supplied, only its likeliest places and some random ones were calculated, so a lower one may have been missed.", "A guest that takes a host atom's site, and leaves that atom between the others, can count as this defect too, but the search often misses such forms. The values aren't compared with those of the two as separate defects, which may cost less.", "Only the nearest neighbours are listed, so longer bonds may be left out.", "Every value leaves out spin–orbit coupling, which in r²SCAN hardly changes the host's gap.", "The host was relaxed with its symmetry kept. On a coarser k-mesh that both codes took, VASP's gap with the supercell's PAW files differs from our DFT code's in HSE06 by +0.004 eV (+0.1%), and in DD-RSH-CAM by +0.027 eV (+0.8%).", "DD-RSH-CAM's share of exact exchange comes from the electronic permittivity in r²SCAN, and wasn't made self-consistent. Fitted to the screening in the random-phase approximation on r²SCAN's bands, its inverse range is 1.45 Å⁻¹.", "The search can still miss a lower structure. In 91 settled defects of a random sample, twelve further random starting structures at each charge that they held lowered the least energy at some Fermi level by over 0.1 eV in 11, in r²SCAN's first supercell. The median of those falls was 0.4 eV (17% of the gap), and the largest 1.9 eV. Counting unstable charges too, 27 of 424 states fell by over 0.1 eV. This record's values include no such further random structures.", "To scale any error here, 0.1 eV is 3.2% of this crystal's gap in HSE06. The tests and other runs of ours that the methods' notes cite mostly used earlier builds of the programs."], "on r²SCAN": ["Aligned by the mean electrostatic potential, HSE06's valence-band top lies 0.48 eV below r²SCAN's, and its conduction-band bottom 0.05 eV above r²SCAN's, whose gap is 2.61 eV with the supercell's settings. Unless it is said below, a deep level stays put while those edges move, so its depth changes by that edge's shift.", "With r²SCAN, VASP also relaxed the states that are stable or nearly so in a larger supercell, of 184 atoms whose images lie 13.0 Å apart, and corrected them likewise. That changed their energies by −0.01 eV at +3, −0.03 eV at +2, −0.03 eV at +1, −0.03 eV at 0 and −0.02 eV at −1. The results include those changes, while the structures and the relaxation that follows a capture are the first cell's. Any other charge takes the change of the nearest one that was repeated. Counting from the valence-band top, the first cell alone gave (+3/+2) at 0.62 eV; (+2/+1) at 0.72 eV; (+1/0) at 1.00 eV; (0/−1) at 2.22 eV.", "At a charge of −1, it has 1 C at 1.43 Å and 1 Si at 1.63 Å. At a charge of 0, with one unpaired electron and 62% of the atoms' spin on one C, it has 1 C at 1.38 Å. At a charge of +1, it has 1 C at 1.33 Å. At a charge of +2, with one unpaired electron and 51% of the atoms' spin on one C, it has 4 Si at 1.84 to 1.93 Å, and one C atom has moved 2.4 Å away from it, and two C have formed a bond of 1.32 Å. At a charge of +3, it has 4 Si at 1.83 to 1.93 Å, and one C atom has moved 2.6 Å away from it, and two C have formed a bond of 1.27 Å.", "From its element at 0 K, whatever else that would form, it costs 1.79 eV less.", "At a charge of +1 the defect can capture an electron from the conduction-band bottom, which frees 2.14 eV. The atoms then move, by 0.8 amu^½ Å in mass-weighted distance, and give 0.44 eV to phonons, so the emission peaks at 1.70 eV. Of that relaxation, 0.10 eV is the correction for the cell's size, mostly for the ions' polarisation beyond it. The motion and its forces are only those within the cell. By the forces that set off that motion, the phonons' mean energy is 114 meV, and so the Huang–Rhys factor is 3.9. That makes the band 0.53 eV wide at half its height in the cold, and 0.54 eV at 300 K. The two states' parabolas cross 1.6 eV up, which is the classical barrier to capture without light. Any error in HSE06's gap passes into these energies. Stiff modes rule the phonons' mean energy, so the Huang–Rhys factor is a lower bound. In our tests of an earlier version of this method in GaN, emission peaks were 0.15 to 0.9 eV too low, or 4 to 26% of its gap.", "The spin isn't settled, since in the first supercell, with two unpaired electrons the charge of +1 lies only about 0.13 eV higher than with none. The study stops at a charge of +3, though the defect may have more electrons to lose. So a level may be missing, and the formation energy too high where the Fermi level is low.", "With the Fermi level at the valence-band top, the formation energy is 13.20 eV at a charge of −2 and 15.89 eV at −3. By these runs those charges are never stable, and in a larger cell the defect may not keep them.", "N₂ is taken as no richer than at 1000 K and 1 bar, and all else is at 0 K.", "The size correction reaches 1.8 eV in the first supercell, so the energy at a charge of +3 is less sure. The charge +2 is stable by only 0.06 eV, which is within this method's error, so it may not be stable at all. HSE06 often makes so wide a gap too narrow, by a few tenths of an eV or, in the widest, by over 2 eV, so levels may lie further from one edge or both than is given, and one just inside the true gap may be missed. The edges' error also passes into the formation energies of charged states, and of those with a shallow or localised carrier.", "The chemical potentials rest on energies at 0 K in r²SCAN, by our DFT code, of the elements, the host and any competing phases, each relaxed within its symmetry and searched for lower magnetic states in small cells. Those phases were picked from lists of known and predicted crystals by earlier calculations and learned potentials' estimates, so one may have been missed. Unmeasured cells that seem to be only the host with a little of the guest weren't counted.", "At a charge of +3 and +2 it has in effect taken one C's site in the first supercell, so the atom without a site is the host's."], "on HSE06": ["Our DFT code then relaxed the perfect cell and ten of the defect's structures in HSE06, on the same lattice. The perfect cell's atoms hardly moved. The valence-band top and the gap of 3.14 eV are HSE06's by our DFT code for the crystal's own cell, whose atoms were relaxed likewise, but on a k-mesh and with its symmetry kept. That hardly changed the gap.", "At each structure's end our DFT code searched for a lower electronic state, with the net spin free. The atoms were held in that search, so it can miss a state that is lower only once they have moved. For the states that count it found none more than 0.03 eV lower.", "Last, this hybrid relaxed the defect straight from each supplied structure. At +3 and +2 that gave the state that counts, whose gain on relaxing is from there.", "With r²SCAN, VASP also relaxed the states that are stable or nearly so in a larger supercell, of 184 atoms whose images lie 13.0 Å apart, and corrected them likewise. That changed their energies by −0.01 eV at +3, −0.03 eV at +2, −0.03 eV at +1, −0.03 eV at 0 and −0.02 eV at −1. HSE06 wasn't run in that cell, and its energies at those charges are given the same changes. Any other charge takes the change of the nearest one that was repeated.", "As the Fermi level rises through the gap, the defect's charge goes from +3 to +2, then +1, then 0, then −1. (+3/+2) lies 0.53 eV above the valence-band top and 2.61 eV below the conduction-band bottom. (+2/+1) lies 0.53 eV above the valence-band top and 2.61 eV below the conduction-band bottom. (+1/0) lies 0.93 eV above the valence-band top and 2.21 eV below the conduction-band bottom. (0/−1) lies 2.05 eV above the valence-band top and 1.09 eV below the conduction-band bottom.", "Counting from the valence-band top, the study from r²SCAN's energies, in the same gap, has (+3/+2) at 0.61 eV; (+2/+1) at 0.72 eV; (+1/0) at 1.00 eV; (0/−1) at 2.24 eV.", "At a charge of −1, it has 1 C at 1.43 Å and 1 Si at 1.64 Å. At a charge of 0, with one unpaired electron and 50% of the atoms' spin on one C, it has 1 C at 1.38 Å. At a charge of +1, it has 1 C at 1.32 Å. At a charge of +2, with one unpaired electron and 54% of the atoms' spin on two C, it has 4 Si at 1.84 to 1.93 Å, and one C atom has moved 2.4 Å away from it, and two C have formed a bond of 1.31 Å. At a charge of +3, it has 4 Si at 1.82 to 1.93 Å, and one C atom has moved 2.6 Å away from it, and two C have formed a bond of 1.27 Å.", "The defect's own relaxation in HSE06 gained 0.02 eV at +3, 0.01 eV at +2, 0.01 eV at +1, 0.00 eV at 0, 0.00 eV at −1, 0.01 eV at −2 and 0.01 eV at −3.", "At a charge of −1 the defect can capture a hole from the valence-band top, which frees 2.05 eV. The atoms then move, by 6.8 amu^½ Å in mass-weighted distance, and give 1.33 eV to phonons, so the emission peaks at 0.71 eV. Of that relaxation, 0.10 eV is the correction for the cell's size, mostly for the ions' polarisation beyond it. The motion and its forces are only those within the cell. Any error in HSE06's gap passes into these energies. So this capture's relaxation probably includes a step from one well to another, which one pair of parabolas doesn't describe, and no phonon energy, Huang–Rhys factor, barrier or width is given. By these energies so much of what the capture frees goes to phonons that it would hardly give light, so its peak is only for information. This hybrid's light, as it's calculated here, wasn't checked against measurement.", "The study stops at a charge of +3, though the defect may have more electrons to lose. So a level may be missing where the Fermi level is low.", "The charge +2 is stable by only 0.01 eV, which is within this method's error, so it may not be stable at all. HSE06 often makes so wide a gap too narrow, by a few tenths of an eV or, in the widest, by over 2 eV, so levels may lie further from one edge or both than is given, and one just inside the true gap may be missed.", "The search can miss holes that are trapped on separate anions, and the hybrid was given a further start for them only where its notes say so, on one choice of atoms. So a state with several holes may lie lower than any here, by some tenths of an eV or more, which would move or add levels on the valence band's side.", "At a charge of +3 and +2 it has in effect taken one C's site in the first supercell, so the atom without a site is the host's."], "on DD-RSH-CAM": ["Our DFT code then relaxed the perfect cell and ten of the defect's structures in DD-RSH-CAM, on the same lattice. The perfect cell's atoms hardly moved. The valence-band top and the gap of 3.34 eV are DD-RSH-CAM's by our DFT code for the crystal's own cell, whose atoms were relaxed likewise, but on a k-mesh and with its symmetry kept. That hardly changed the gap. DD-RSH-CAM's share of exact exchange falls from 100% at short range to 15% at long range, which is the inverse of the crystal's electronic permittivity, and is half way between at 0.3 Å.", "At each structure's end our DFT code searched for a lower electronic state, with the net spin free. The atoms were held in that search, so it can miss a state that is lower only once they have moved. For the states that count it found none more than 0.03 eV lower.", "Last, this hybrid relaxed the defect straight from each supplied structure. At +3 and +2 that gave the state that counts, whose gain on relaxing is from there.", "With r²SCAN, VASP also relaxed the states that are stable or nearly so in a larger supercell, of 184 atoms whose images lie 13.0 Å apart, and corrected them likewise. That changed their energies by −0.01 eV at +3, −0.03 eV at +2, −0.03 eV at +1, −0.03 eV at 0 and −0.02 eV at −1. DD-RSH-CAM wasn't run in that cell, and its energies at those charges are given the same changes. Any other charge takes the change of the nearest one that was repeated.", "As the Fermi level rises through the gap, the defect's charge goes from +3 to +1, then 0, then −1. (+3/+1) lies 0.67 eV above the valence-band top and 2.67 eV below the conduction-band bottom. It takes more than one electron at once, but there the charge +2 lies 0.02 eV higher, so near that a negative U isn't shown. (+1/0) lies 1.09 eV above the valence-band top and 2.25 eV below the conduction-band bottom. (0/−1) lies 2.23 eV above the valence-band top and 1.11 eV below the conduction-band bottom.", "Counting from the valence-band top, the study from r²SCAN's energies, in HSE06's gap of 3.1 eV, has (+3/+2) at 0.61 eV; (+2/+1) at 0.72 eV; (+1/0) at 1.00 eV; (0/−1) at 2.24 eV. That puts (+3/+2) 2.53 eV, (+2/+1) 2.42 eV, (+1/0) 2.14 eV and (0/−1) 0.90 eV below HSE06's conduction-band bottom.", "At a charge of −1, it has 1 C at 1.43 Å and 1 Si at 1.63 Å. At a charge of 0, with one unpaired electron and 50% of the atoms' spin on one C, it has 1 C at 1.37 Å. At a charge of +1, it has 1 C at 1.32 Å. At a charge of +3, it has 4 Si at 1.82 to 1.92 Å, and one C atom has moved 2.6 Å away from it, and two C have formed a bond of 1.27 Å.", "The defect's own relaxation in DD-RSH-CAM gained 0.02 eV at +3, 0.01 eV at +2, 0.01 eV at +1, 0.00 eV at 0, 0.01 eV at −1, 0.01 eV at −2 and 0.01 eV at −3.", "At a charge of −1 the defect can capture a hole from the valence-band top, which frees 2.23 eV. The atoms then move, by 6.7 amu^½ Å in mass-weighted distance, and give 1.35 eV to phonons, so the emission peaks at 0.88 eV. Of that relaxation, 0.10 eV is the correction for the cell's size, mostly for the ions' polarisation beyond it. The motion and its forces are only those within the cell. Any error in DD-RSH-CAM's gap passes into these energies. So this capture's relaxation probably includes a step from one well to another, which one pair of parabolas doesn't describe, and no phonon energy, Huang–Rhys factor, barrier or width is given. This hybrid's light, as it's calculated here, wasn't checked against measurement.", "The study stops at a charge of +3, though the defect may have more electrons to lose. So a level may be missing where the Fermi level is low.", "The search can miss holes that are trapped on separate anions, and the hybrid was given a further start for them only where its notes say so, on one choice of atoms. So a state with several holes may lie lower than any here, by some tenths of an eV or more, which would move or add levels on the valence band's side.", "At a charge of +3 it has in effect taken one C's site in the first supercell, so the atom without a site is the host's."]}, "run_times": ["HSE06 single point, with a search for lower states, in our DFT code, 2 runs (96 to 97 atoms): 12 to 14 s each on one H200.", "HSE06 relaxation, with a search for lower states, in our DFT code, 9 runs (96 to 97 atoms): 12 to 30 s each on one H200.", "HSE06 band edges of the host in our DFT code, 2 runs (8 atoms): 7 to 14 s each on 16 vCPUs (AMD EPYC, Intel Xeon).", "HSE06 relaxation of the host's own cell in our DFT code (8 atoms): 11 s on 8 vCPUs (AMD EPYC).", "DD-RSH-CAM single point, with a search for lower states, in our DFT code (96 atoms): 22 s on one H100.", "DD-RSH-CAM relaxation, with a search for lower states, in our DFT code, 3 runs (96 to 97 atoms): 14 to 25 s each on one H100.", "DD-RSH-CAM band edges of the host in our DFT code, 2 runs (8 atoms): 10 to 22 s each on 16 vCPUs (AMD EPYC, Intel Xeon).", "DD-RSH-CAM relaxation of the host's own cell in our DFT code (8 atoms): 19 s on 8 vCPUs (AMD EPYC).", "DD-RSH-CAM relaxation, with a search for lower states, in our DFT code, 8 runs (97 atoms): 18 to 40 s each on one H200.", "HSE06 relaxation, with a search for lower states, in our DFT code, 2 runs (97 atoms): 14 to 19 s each on one H100.", "DD-RSH-CAM single point, with a search for lower states, in our DFT code (97 atoms): 20 s on one H200.", "HSE06 single point of a reference in our DFT code (2 atoms): 8 s on 8 vCPUs (AMD EPYC).", "r²SCAN single point, with a search for lower states, in our DFT code, 6 runs (96 to 97 atoms): 34 to 188 s each on 8 vCPUs (AMD EPYC, AMD EPYC 9755, Intel Xeon).", "r²SCAN single point of a reference in our DFT code (2 atoms): 3 s on 8 vCPUs (AMD EPYC).", "G₀W₀ of the host in our DFT code (8 atoms): 16 s on 16 vCPUs (AMD EPYC).", "G₀W₀ of a doped supercell in our DFT code, 3 runs (97 atoms): 38 to 86 s each on 16 vCPUs (AMD EPYC, AMD EPYC 9755, Intel Xeon)."]}